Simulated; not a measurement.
{"series": "Loss of tBu from Sb(tBu)Z2 as a radical, in the gas", "what_changes": "the ligand Z, which stays", "about": "These values are gathered from the members' own records, and the series may have further members that aren't given here. A pair of members is compared in the methods that have both. The methods disagree on it if two put it in opposite orders, each by more than any stated margin, and it's otherwise too close to tell if one is within that margin. Signs are counted likewise. A percentage is null where the mean size is within the margin. Agreement between methods doesn't show that they're right.", "quantities": [{"quantity": "the reaction's enthalpy at 298 K, in kJ/mol", "methods_and_checks": ["Single points, in Gaussian bases, on PBE0-D3(BJ) structures, with shared vibrational and spin–orbit terms. CCSD(T) is in a triple-zeta basis, with MP2's correction to quadruple zeta. A member may never have been made. The check that follows covers only the members that are marked as within it. On 36 measured main-group bond enthalpies (nearly all to H, halogens or alkyls, and none of them to Ga or In), ωB97M-V is off by a mean of 10 kJ/mol (3.1%), and passes the marks that were set beforehand."], "members": [{"member": "SbH2(tBu) (Z = H)", "note": "It's within the check.", "ωB97M-V": 202.0, "PBE0-D3(BJ)": 193.1, "r²SCAN-D4": 176.7, "ωB97M(2)": 214.7, "CCSD(T)": 212.7}, {"member": "SbMe2(tBu) (Z = Me)", "note": "It's within the check.", "ωB97M-V": 212.2, "PBE0-D3(BJ)": 200.6, "r²SCAN-D4": 184.2, "ωB97M(2)": 224.5, "CCSD(T)": 222.9}, {"member": "Sb(tBu)3 (Z = tBu, tert-butyl)", "note": "It's within the check.", "ωB97M-V": 196.4, "PBE0-D3(BJ)": 182.7, "r²SCAN-D4": 164.4, "ωB97M(2)": 206.7, "CCSD(T)": 205.1}, {"member": "Sb(tBu)Cl2 (Z = Cl)", "note": "It's within the check.", "ωB97M-V": 218.4, "PBE0-D3(BJ)": 208.2, "r²SCAN-D4": 191.8, "ωB97M(2)": 231.8, "CCSD(T)": 230.4}], "agreement": {"margin": 4.0, "all methods": {"on_each_member's_sign": {"agree": 4, "disagree": 0}, "on_each_pair's_order": {"agree": 6, "disagree": 0}}, "PBE0-D3(BJ) against ωB97M-V": {"on_each_member's_sign": {"agree": 4, "disagree": 0}, "on_each_pair's_order": {"agree": 6, "disagree": 0}, "mean_difference": -11.1, "mean_absolute_difference_as_percent_of_the_mean_size": 5.4, "mean_absolute_difference_in_changes_between_members_as_percent_of_their_mean_size": 20.7}, "r²SCAN-D4 against ωB97M-V": {"on_each_member's_sign": {"agree": 4, "disagree": 0}, "on_each_pair's_order": {"agree": 6, "disagree": 0}, "mean_difference": -28.0, "mean_absolute_difference_as_percent_of_the_mean_size": 13.5, "mean_absolute_difference_in_changes_between_members_as_percent_of_their_mean_size": 28.2}, "ωB97M(2) against ωB97M-V": {"on_each_member's_sign": {"agree": 4, "disagree": 0}, "on_each_pair's_order": {"agree": 6, "disagree": 0}, "mean_difference": 12.2, "mean_absolute_difference_as_percent_of_the_mean_size": 5.9, "mean_absolute_difference_in_changes_between_members_as_percent_of_their_mean_size": 12.7}, "CCSD(T) against ωB97M-V": {"on_each_member's_sign": {"agree": 4, "disagree": 0}, "on_each_pair's_order": {"agree": 6, "disagree": 0}, "mean_difference": 10.5, "mean_absolute_difference_as_percent_of_the_mean_size": 5.1, "mean_absolute_difference_in_changes_between_members_as_percent_of_their_mean_size": 13.0}}}, {"quantity": "the length of the bond that breaks, in Å", "methods_and_checks": ["Relaxed in PBE0-D3(BJ), in the DFT code. On 33 measured gas-phase bond lengths, PBE0-D3(BJ) is off by a mean of 0.009 Å (0.5%), and passes the marks that were set beforehand."], "members": [{"member": "SbH2(tBu) (Z = H)", "PBE0-D3(BJ)": 2.198}, {"member": "SbMe2(tBu) (Z = Me)", "PBE0-D3(BJ)": 2.203}, {"member": "Sb(tBu)3 (Z = tBu, tert-butyl)", "PBE0-D3(BJ)": 2.224}, {"member": "Sb(tBu)Cl2 (Z = Cl)", "PBE0-D3(BJ)": 2.187}]}]}